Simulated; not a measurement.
{"formula": "Sc6C2PS3", "space_group": "C2/m", "property": "relaxed structure and formation energy", "method": {"name": "r²SCAN", "program": "dft", "known_error": "On compounds other than oxides and halides in our tests, it missed measured formation enthalpies by 0.06 eV per atom and volumes by 1.6% on average. Its competing phases and elements may have used any of our builds. Put on one zero, their energies agreed within 0.13 meV per atom in nine of ten, but about one magnetic run in fifty ended in another state."}, "notes": ["A learned potential took the relaxation's first steps, and DFT finished it. No distortion of lower symmetry was looked for, except any that an order of spins or orbitals brings, so the crystal may be unstable against one.", "The hull is built from a list of measured and predicted phases of these elements, in the same method. Most of those were relaxed by a learned potential and then loosely by DFT, which in a few left the potential's cell as it was.", "In our tests the cohesive energies of 22 transition metals missed by 0.4 eV per atom on average, and a compound carries its elements' errors in proportion.", "The states at the Fermi level are averaged over about 0.1 eV.", "A label such as Sc1 counts that element's sites, in the structure's order.", "Our list of phases has no other structure of this formula, so none was compared."], "structure": {"cell": {"a": 6.156, "b": 10.652, "c": 6.308, "beta": 109.08}, "sites": [["Sc", "4i", 0.2865, 0, 0.785], ["Sc", "8j", 0.2482, 0.3205, 0.7833], ["C", "4g", 0, 0.333, 0], ["P", "2a", 0, 0, 0], ["S", "2d", 0, 0.5, 0.5], ["S", "4h", 0, 0.1616, 0.5]], "relaxed_in": "r²SCAN", "before_relaxation": {"source": "a calculated one from the Alexandria database", "space_group": "C2/m", "cell": {"a": 6.167, "b": 10.665, "c": 6.318, "beta": 109.08}, "sites": [["Sc", "4i", 0.2867, 0, 0.7851], ["Sc", "8j", 0.248, 0.3206, 0.7829], ["C", "4g", 0, 0.3329, 0], ["P", "2a", 0, 0, 0], ["S", "2d", 0, 0.5, 0.5], ["S", "4h", 0, 0.161, 0.5]]}}, "values": {"formation_energy_eV_per_atom": -1.679, "energy_above_hull_meV_per_atom": 16, "cohesive_energy_eV_per_atom": 5.98, "band_gap_eV": 0.0, "states_at_fermi_level_per_eV_per_atom": 0.18, "unenhanced_sommerfeld_coefficient_mJ_per_K2_per_mol_of_atoms": 0.43, "density_g_per_cm3": 3.58, "volume_Å3_per_atom": 16.29, "magnetic_order": "none", "dimensions_of_bonding": 3, "is_polar": false, "nearest_neighbours_Å": {"Sc–C": 2.36, "Sc–P": 2.55, "Sc–S": 2.55}, "neighbours": {"Sc1": "2 C at 2.36 Å, 3 S (1 at 2.55 and 2 at 2.69 Å), 1 P at 2.55 Å and 7 Sc at 3.10 to 3.43 Å [ScC₂S₃P octahedron, angles 80 to 98°]", "Sc2": "2 C at 2.36 Å, 1 P at 2.56 Å, 3 S (1 at 2.57, 1 at 2.72 and 1 at 2.73 Å) and 7 Sc at 3.11 to 3.43 Å [ScC₂PS₃ octahedron, angles 81 to 98°]", "C": "6 Sc at 2.36 Å", "P": "6 Sc (2 at 2.55 and 4 at 2.56 Å)", "S1": "6 Sc (2 at 2.55 and 4 at 2.72 Å)", "S2": "6 Sc (2 at 2.57, 2 at 2.69 and 2 at 2.73 Å)"}, "lowest_mixture_of_other_formulas": [{"formula": "Sc2CS", "space_group": "R-3m", "share_of_atoms": 0.5, "formation_energy_eV_per_atom": -1.551, "structure_is_from": "Alexandria"}, {"formula": "Sc3CS2", "space_group": "C2/m", "share_of_atoms": 0.25, "formation_energy_eV_per_atom": -1.777, "structure_is_by_analogy": true}, {"formula": "Sc3P2S", "space_group": "Immm", "share_of_atoms": 0.25, "formation_energy_eV_per_atom": -1.899, "structure_is_from": "OQMD"}], "energy_above_that_mixture_meV_per_atom": 16}, "notes_on_the_results": {"notes": ["Through its 2 C, 1 P and 3 S, each Sc shares edges with 12 Sc, and corners with 6 Sc (Sc–C/S/P–Sc 172 to 180°).", "The formation energy is relative to hcp Sc (ferromagnetic in r²SCAN, unlike the real metal; the moments lower that metal by about 40 meV per Sc atom), graphite, black P (measured enthalpies usually start from red P or else from white P, which lies higher) and orthorhombic S₈.", "No lower state came from starting with parallel spins."]}, "run_times": {"relaxation_and_ground_state": ["The learned potential PET-MAD, first guess at the structure, which DFT may not use (12 atoms): 11 s on 4 vCPUs (AMD EPYC).", "r²SCAN single point, 2 runs (12 atoms): 9 s (180 k-points, light settings) and 12 s (60 k-points, spin-polarised) on 4 vCPUs (AMD EPYC).", "r²SCAN single point, 3 runs (12 atoms): from 8 s (180 k-points, spin-polarised, light settings) to 14 s (8×8×8 k-mesh) on 16 vCPUs (AMD EPYC), summing to 32 s.", "r²SCAN relaxation (12 atoms, 6×6×6 k-mesh, 7 steps): 15 s on 16 vCPUs (AMD EPYC).", "r²SCAN single point with band energies (12 atoms, 240 k-points, bands at 366 k-points): 17 s on 16 vCPUs (AMD EPYC).", "Together these used 19 vCPU-minutes."]}}